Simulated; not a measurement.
{"formula": "C17H12N2O4", "space_group": "P-1", "property": "refractive index and optical absorption", "method": {"name": "r²SCAN+rVV10 by independent particles, moved to HSE06's gap, without excitons, local fields, phonons or spin–orbit coupling", "program": "dft", "known_error": "In our tests on three crystals of molecules or rare-gas atoms the refractive index was 6 to 9% too high, partly because their relaxed cells are denser than the measured ones."}, "notes": ["Local fields, which are strong in a molecule or a molecular ion, would lower the index most along its bonds, and can halve the birefringence, though they hardly changed a carbonate's.", "The onsets rest on HSE06's gap, which is too narrow in such crystals, and leave out excitons, which lower a real edge and so take back much of that error, or reverse it. In our two tests, that gap lay 0.3 and 0.4 eV above the measured edge of absorption.", "Coordinates of k are in the reciprocal axes of the conventional cell.", "The remaining notes are on the crystal's structure and ground state.", "In a crystal of molecules, the gap in r²SCAN+rVV10 was typically 35 to 45% narrower than by G₀W₀ in our tests."], "values": {"refractive_index_at_long_wavelengths": 1.84, "electronic_permittivity": 3.37, "refractive_index_at_589_nm": 1.91, "refractive_index_at_589_nm_by_polarisation": {"at 32° from b": 1.56, "at 50° from a": 1.98, "at 40° from c": 2.14}, "birefringence_at_long_wavelengths": 0.482, "birefringence_at_589_nm": 0.579, "abbe_number": 13, "onset_of_direct_absorption_at_1_per_μm_eV": 2.84, "onset_above_band_gap_eV": 0.08, "onset_of_direct_absorption_at_10_per_μm_eV": 3.89, "direct_absorption_at_589_nm_per_μm": 0, "efficiency_of_an_ideal_solar_cell_0.5_μm_thick_by_direct_absorption_percent": 3.9}, "structure": {"cell": {"a": 7.549, "b": 8.032, "c": 12.155, "alpha": 95.17, "beta": 104.26, "gamma": 103.63}, "sites": [["C", "2i", 0.0148, 0.236, 0.0149], ["C", "2i", 0.0292, 0.1718, 0.8218], ["C", "2i", 0.0676, 0.7789, 0.1028], ["C", "2i", 0.1889, 0.2029, 0.0582], ["C", "2i", 0.2043, 0.139, 0.8641], ["C", "2i", 0.2357, 0.884, 0.5627], ["C", "2i", 0.2326, 0.4112, 0.5825], ["C", "2i", 0.2636, 0.7663, 0.1549], ["C", "2i", 0.2726, 0.4758, 0.6969], ["C", "2i", 0.2844, 0.155, 0.9819], ["C", "2i", 0.3227, 0.2625, 0.4251], ["C", "2i", 0.3591, 0.3357, 0.5412], ["C", "2i", 0.3781, 0.8093, 0.5242], ["C", "2i", 0.4344, 0.6049, 0.2647], ["C", "2i", 0.4412, 0.467, 0.7747], ["C", "2i", 0.4521, 0.1898, 0.393], ["C", "2i", 0.4686, 0.6727, 0.3817], ["H", "2i", 0.0348, 0.8406, 0.2698], ["H", "2i", 0.1025, 0.4163, 0.522], ["H", "2i", 0.1205, 0.8884, 0.4897], ["H", "2i", 0.1774, 0.8058, 0.6213], ["H", "2i", 0.1749, 0.5328, 0.7288], ["H", "2i", 0.1929, 0.2651, 0.3633], ["H", "2i", 0.2472, 0.2164, 0.1501], ["H", "2i", 0.2802, 0.1016, 0.8055], ["H", "2i", 0.3035, 0.0143, 0.6111], ["H", "2i", 0.4213, 0.1304, 0.0146], ["H", "2i", 0.429, 0.1302, 0.3052], ["H", "2i", 0.4715, 0.5142, 0.8655], ["O", "2i", 0.028, 0.7289, 0.804], ["O", "2i", 0.2236, 0.6593, 0.9434], ["O", "2i", 0.2646, 0.6115, 0.1887], ["O", "2i", 0.402, 0.8874, 0.1731], ["N", "2i", 0.085, 0.7137, 0.9051], ["N", "2i", 0.3397, 0.7438, 0.4148]], "relaxed_in": "r²SCAN+rVV10", "starting_structure": "a measured one from the Crystallography Open Database"}, "ground_state": {"method": "r²SCAN+rVV10", "program": "dft", "energy_above_hull_meV_per_atom": 322, "magnetic_order": "none"}, "notes_on_the_results": {"notes": ["Every transition is moved up by 0.77 eV, which makes the least direct gap 2.84 eV, as in HSE06. The band gap in HSE06 is 2.76 eV, and without phonons nothing is absorbed between the two.", "The transition across r²SCAN+rVV10's least direct gap, at a point near k = (−0.06, 0.2, 0.13), is weak: its Kane energy 2|p|²/m is 0.02 eV, as a mean over polarisations. The first transition at that point whose mean Kane energy is 1 eV or more lies 1.46 eV higher.", "Some polarisation reaches 1 per μm at 2.84 eV, and at 4.16 eV all of them do, a spread of 1.31 eV. The first polarisation lies at 26° from c and the last at 52° from b, 70° apart. In between, the strongest absorption falls back to 0.13 per μm, at 3.02 eV.", "Up to 10 eV, the mean ε₂, smoothed by 0.1 eV, has 7 peaks, of which the lowest in energy and the most prominent are 0.39 at 3.3 eV, 5.1 at 4.3 eV, 3.9 at 5.5 eV and 2.1 at 8.0 eV.", "Sunlight (AM1.5G) offers 3.4 mA/cm² above the band gap of 2.76 eV, of which a film 500 nm thick on a mirror, with no reflection at its front, absorbs 1.7 by direct transitions. With only the radiative loss of a perfect absorber with that gap, a film's efficiency would be 3.9%.", "The remaining notes are on the crystal's structure and ground state.", "Its volume ends 5% smaller than in the measured structure from which it began. The calculation leaves out thermal and zero-point expansion."]}, "run_times": {"this_property": ["HSE06 single point with band energies (70 atoms, 18 k-points, bands at 7 k-points): 43 s on 32 vCPUs (Intel Xeon).", "r²SCAN+rVV10 single point with independent-particle optics (70 atoms, 32 k-points, 16-point k-mesh for the optics, 281 bands, k·p interpolation between the k-points): 79 s on 16 vCPUs (Intel Xeon).", "r²SCAN+rVV10 single point with independent-particle optics (70 atoms, 32 k-points, 1 k-point for the optics, 90 empty bands): 96 s on 16 vCPUs (Intel Xeon).", "Together these used 70 vCPU-minutes."]}}